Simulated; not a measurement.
{"formula": "La7PN5", "space_group": "Cmcm", "property": "electric field gradients and quadrupole couplings", "method": {"name": "r²SCAN", "program": "dft", "known_error": "In our tests on 74 crystals, 83 quadrupole couplings of various elements lay typically 10% from the measured ones, and within 25% four times in five, though small ones can be far off."}, "notes": ["The gradients are for atoms at rest. Vzz is the tensor's principal value of largest size. A coupling is the size of eQVzz/h, for the isotope's tabulated quadrupole moment Q (Stone, IAEA, INDC(NDS)-0833, 2021). A site's number counts its element's sites in the structure's order."], "caution": "Some of these results are doubtful; see the notes after them.", "structure": {"cell": {"a": 3.844, "b": 12.487, "c": 22.391}, "sites": [["La", "4c", 0, 0.4838, 0.25], ["La", "8f", 0, 0.0832, 0.6029], ["La", "8f", 0, 0.1829, 0.1659], ["La", "8f", 0, 0.3627, 0.5323], ["P", "4c", 0, 0.805, 0.25], ["N", "4a", 0, 0, 0], ["N", "8f", 0, 0.2759, 0.0735], ["N", "8f", 0, 0.4467, 0.6426]], "relaxed_in": "r²SCAN", "starting_structure": "a calculated one from the Alexandria database"}, "values": {"sites": {"La1": {"Vzz_1e21_V_per_m2": -21.5, "asymmetry": 0.55, "isotope": "139La", "quadrupole_coupling_size_MHz": 107, "highest_NQR_line_MHz": 22.2}, "La2": {"Vzz_1e21_V_per_m2": 11.4, "asymmetry": 0.18, "isotope": "139La", "quadrupole_coupling_size_MHz": 56.6, "highest_NQR_line_MHz": 12.1}, "La3": {"Vzz_1e21_V_per_m2": 14.2, "asymmetry": 0.17, "isotope": "139La", "quadrupole_coupling_size_MHz": 70.9, "highest_NQR_line_MHz": 15.2}, "La4": {"Vzz_1e21_V_per_m2": -3.45, "asymmetry": 0.39, "isotope": "139La", "quadrupole_coupling_size_MHz": 17.2, "highest_NQR_line_MHz": 3.62}, "P": {"Vzz_1e21_V_per_m2": -2.27, "asymmetry": 0.13}, "N1": {"Vzz_1e21_V_per_m2": -0.96, "asymmetry": 0.42, "Vzz_axis": "towards a neighbouring La", "isotope": "14N", "quadrupole_coupling_size_MHz": 0.477, "highest_NQR_line_MHz": 0.408}, "N2": {"Vzz_1e21_V_per_m2": -1.48, "asymmetry": 0.08, "Vzz_axis": "towards a neighbouring La", "isotope": "14N", "quadrupole_coupling_size_MHz": 0.732, "highest_NQR_line_MHz": 0.563}, "N3": {"Vzz_1e21_V_per_m2": -0.58, "asymmetry": 0.29, "Vzz_axis": "towards a neighbouring La", "isotope": "14N", "quadrupole_coupling_size_MHz": 0.285, "highest_NQR_line_MHz": 0.234}}}, "ground_state": {"method": "r²SCAN", "program": "dft", "energy_above_hull_meV_per_atom": 6, "magnetic_order": "none"}, "notes_on_the_results": {"notes": ["By Löwdin's projections, N1's p orbital along the axis of Vzz holds 1.38 electrons, and the two across it 1.36 each on average; N2's p orbital along the axis of Vzz holds 1.38 electrons, and the two across it 1.37 each on average; N3's p orbital along the axis of Vzz holds 1.39 electrons, and the two across it 1.37 each on average. These counts move charge from anions to cations, so they compare only between sites with like neighbours, and to about 0.03 electron. In our tests an imbalance of under 0.2 electron followed the gradient poorly.", "At La1, La2, La3, La4 and P, a coarser mesh of k-points may change the gradient by up to a quarter, or by 0.04 × 10²¹ V/m² where it is small."]}, "run_times": {"this_property": ["r²SCAN single point with electric field gradients, 2 runs (26 atoms): 23 s (96 k-points) and 25 s (216 k-points) on 16 vCPUs (AMD EPYC).", "r²SCAN single point (26 atoms, 216 k-points): 51 s on 16 vCPUs (AMD EPYC).", "Together these used 26 vCPU-minutes."]}}